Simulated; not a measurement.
{"formula": "Ti4MnIr", "space_group": "P4/mmm", "property": "Mössbauer parameters", "of": {"nucleus": "193Ir"}, "method": {"name": "r²SCAN", "program": "dft", "known_error": "These runs use the DFT code's usual PAW data, as the ground state did."}, "notes": ["The hyperfine field rests on the calculated magnetic order, leaves out its orbital and dipolar parts, which can be as large, and isn't given as a value. It has hardly been tested at this nucleus, and may be several times off.", "Spin–orbit coupling is left out, which can move the gradients at and beside Ir. In our tests it moved some heavy elements' by next to nothing, and Bi's in Bi₂Se₃ by over half.", "The gradients are those of the magnetic state, whose order, uneven filling of the orbitals or slight distortion can give a site a gradient or an asymmetry that the structure's symmetry forbids.", "The remaining notes are on the crystal's structure and ground state.", "r²SCAN can give a metal moments that are too large, or that the real one lacks, and can choose the wrong order."], "structure": {"cell": {"a": 3.062, "c": 9.619}, "sites": [["Ti", "2g", 0, 0, 0.3361], ["Ti", "2h", 0.5, 0.5, 0.1514], ["Mn", "1a", 0, 0, 0], ["Ir", "1d", 0.5, 0.5, 0.5]], "relaxed_in": "r²SCAN", "starting_structure": "a calculated one from the Alexandria database"}, "values": {"sites": {"Ir": {"isomer_shift_mm_per_s": 1.46, "quadrupole_splitting_mm_per_s": -1.93, "Vzz_1e21_V_per_m2": -12.5, "asymmetry": 0, "Vzz_axis": "along c", "contact_hyperfine_field_T": null}}}, "ground_state": {"method": "r²SCAN", "program": "dft", "energy_above_hull_meV_per_atom": 69, "magnetic_order": "antiferromagnetic"}, "notes_on_the_results": {"notes": ["The parameters are for atoms at rest. Velocities are for the γ ray of 73 keV. The splitting has the sign of eQVzz, for the ground level's tabulated quadrupole moment Q of +751 mb (Stone, IAEA, INDC(NDS)-0833, 2021).", "At Ir the calculation gives a contact hyperfine field of zero.", "By Löwdin's projections in the DFT code, Ir's d orbitals hold 8.01 electrons, and dxy + dx²−y² − (dxz + dyz)/2 − dz² is +0.03, with z along the axis of Vzz. These counts move charge from anions to cations, so they compare only between sites with like neighbours, and to about 0.03 electron. A positive imbalance makes Vzz more positive, but uneven p orbitals, which aren't counted, often outweigh it.", "The isomer shift is against Ir metal, from the density at the nucleus by a straight line that is fitted to the measured shifts of 7 sites. So few sites make the known error itself unsure, and five of them are complex ions, which we calculated in salts of our own choice."]}, "run_times": {"this_property": ["r²SCAN single point with electric field gradients (12 atoms, 1,024 k-points, spin-polarised): 3.3 min on 4 vCPUs (Intel Xeon).", "r²SCAN single point with electric field gradients on a coarser k-mesh as a check (12 atoms, 512 k-points, spin-polarised): 4.6 min on 4 vCPUs (Intel Xeon).", "r²SCAN single point (12 atoms, 512 k-points, spin-polarised): 49 s on 16 vCPUs (Intel Xeon).", "Together these used 45 vCPU-minutes."]}}